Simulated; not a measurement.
{"formula": "YNb3S6", "space_group": "P6_3/mcm", "property": "electronic permittivity and Born charges", "method": {"name": "HSE06 perturbation theory, with the ions held, on the structure from r²SCAN", "program": "dft", "known_error": "In our tests of HSE06 on 19 crystals without moments, the electronic permittivity was typically 2% from the measured one, and at worst 35% too low."}, "notes": ["The indices and the reflectance, at normal incidence, hold well below the gap and above the vibrations, and the polarisability is by Clausius and Mossotti's relation. A single permittivity is a mean over directions, and the single index and the reflectance follow from the mean electronic permittivity. The principal indices are listed lowest first, and the birefringence is their spread.", "Tensors have x along a and y in the plane of a and b, and a Born tensor is that of the atom at its site's listed position, with a row for each direction of the field. An element's sites are numbered in the structure's order.", "The structure's stability wasn't tested in HSE06."], "caution": "Some of these results are doubtful; see the notes after them.", "structure": {"cell": {"a": 5.821, "c": 13.78}, "sites": [["Y", "2b", 0, 0, 0], ["Nb", "2a", 0, 0, 0.25], ["Nb", "4c", "1/3", "2/3", 0.25], ["S", "12k", 0.3374, 0, 0.136]], "relaxed_in": "r²SCAN", "starting_structure": "a guess, made by putting other elements into another crystal's structure, and relaxing or resizing it with learned potentials"}, "values": {"electronic_permittivity": 11.4, "refractive_index": 3.38, "principal_refractive_indices": [2.657, 3.683, 3.683], "birefringence": 1.026, "reflectance_below_the_gap": 0.295, "electronic_polarisability_Å3_per_formula_unit": 37.4, "electronic_permittivity_tensor": [[13.6, 0, 0], [0, 13.6, 0], [0, 0, 7.06]], "born_charges_e": [{"site": "Y", "mean": 4.6, "tensor": [[3.04, 0, 0], [0, 3.04, 0], [0, 0, 7.73]]}, {"site": "Nb1", "mean": -0.48, "tensor": [[-0.37, 0, 0], [0, -0.37, 0], [0, 0, -0.69]]}, {"site": "Nb2", "mean": -0.15, "tensor": [[-0.27, 0.2, 0], [-0.2, -0.27, 0], [0, 0, 0.07]]}, {"site": "S", "mean": -0.64, "tensor": [[-0.7, 0, -0.61], [0, -0.01, 0], [-0.66, 0, -1.2]]}]}, "ground_state": {"method": "r²SCAN", "program": "dft", "energy_above_hull_meV_per_atom": 0, "magnetic_order": "none"}, "notes_on_the_results": {"notes": ["The DFT code puts the error of ε∞ from its k-points at 0.27, or 2.4% of its mean, which is within the 5% that we allow.", "Where the gap without exact exchange is narrow or closed, as it is here, HSE06's electronic permittivity can be far off.", "The remaining notes are on the crystal's structure and ground state.", "At its size, the gap in r²SCAN is typically 20 to 40% too narrow, by our tests, and can be under half the real one."]}, "run_times": {"this_property": ["HSE06 single point (20 atoms, 32 k-points): 33 s on 16 vCPUs (AMD EPYC).", "HSE06 DFPT permittivity and Born charges with their ground state (20 atoms, 32 k-points, 256-point k-mesh for the field's response in a reduced basis, 4-point k-mesh for the exact exchange in that response): 47 min on 32 vCPUs (Intel Xeon).", "Together these used 25 vCPU-hours."]}}